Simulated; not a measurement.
{"formula": "LiFeInF6", "space_group": "P4_2nm", "property": "orbital make-up of the electronic states", "method": {"name": "r²SCAN+U (U = 2.5 eV on Fe), with Löwdin's projections of the states", "program": "our DFT code", "known_error": "In our tests on eleven compounds of Cr to Ni, VASP's U, which acts on other orbitals than our DFT code's, gave the d states 1 to 9 points more of the valence edge, in one made the lowest empty state another band's, and moved the d states' centre up by up to 0.4 eV and the anion's p down by up to 0.6 in the five where those were compared, while another choice of orbitals often changes a share by 10 to 60% of itself."}, "notes": ["Our DFT code projects the states on free atoms' orbitals, made orthogonal by Löwdin's method, and our own script averages over energy, so counts and shares are approximate.", "A shell's centre is the mean energy of the middle 80% of its filled states, over all its element's atoms, and its marks are the means around their 10% and 90% points. Its count includes its share of the bonds, so a formally empty shell has one too.", "What a shell has below the lowest energy that is counted, as in the 2s bands of N, O and F, is left out, so its count can be short.", "Energies are from the valence-band top, and states are counted down to −12 eV, or −17 for In 5s. A shell may have gaps between its marks, so its centre is a mean and needn't be a level. Weight in a distant band can pull a mark far out, and the centre too.", "The U lowers the filled states of the shell that it acts on and raises the empty ones, so these figures depend on its size.", "The shares of the highest filled and the lowest empty state are means over any states that are degenerate with them. Those within 0.3 eV can differ, since a flatter band nearby can outweigh that state.", "These states are calculated without spin–orbit coupling, which would split In 5p.", "The remaining notes are on the crystal's structure and ground state.", "In our tests on five chlorides and bromides, the gap in r²SCAN with a U was up to 1.5 eV too narrow. We have tested no fluoride, whose gap may be several eV too narrow.", "r²SCAN+U can choose the wrong magnetic order, or give one to a crystal that really has none."], "caution": "Some of these results are doubtful; see the notes after them.", "structure": {"cell": {"a": 4.762, "c": 9.668}, "sites": [["Li", "2a", 0, 0, 0], ["Fe", "2a", 0, 0, 0.3302], ["In", "2a", 0, 0, 0.6626], ["F", "4c", 0.1934, 0.1934, 0.1602], ["F", "4c", 0.2006, 0.2006, 0.498], ["F", "4c", 0.1997, 0.1997, 0.8291]], "relaxed_in": "r²SCAN+U (U = 2.5 eV on Fe)", "starting_structure": "a calculated one from the Alexandria database"}, "values": {"filled_shells": {"Fe 3d": {"electrons_per_atom": 6.1, "centre_eV": -3.23, "lower_mark_eV": -6.4, "upper_mark_eV": -0.3}, "In 5s": {"electrons_per_atom": 0.4, "centre_eV": -7.72, "lower_mark_eV": -8.0, "upper_mark_eV": -6.0}, "In 5p": {"electrons_per_atom": 0.5, "centre_eV": -6.14, "lower_mark_eV": -7.0, "upper_mark_eV": -4.7}, "F 2p": {"electrons_per_atom": 5.7, "centre_eV": -5.1, "lower_mark_eV": -6.8, "upper_mark_eV": -3.9}}, "shares_within_0.3_eV_of_the_valence_band_top_percent": {"Fe 3d": 95, "F 2p": 4, "the rest": 1}, "shares_within_0.3_eV_of_the_conduction_band_bottom_percent": {"In 5s": 36, "F 2p": 11, "In 5p": 2, "the rest": 52}, "shares_of_the_highest_filled_state_percent": {"Fe 3d": 94, "F 2p": 5, "the rest": 1}, "shares_of_the_lowest_empty_state_percent": {"In 5s": 35, "F 2p": 9, "the rest": 56}}, "ground_state": {"method": "r²SCAN+U", "program": "our DFT code", "energy_above_hull_meV_per_atom": 10, "magnetic_order": "antiferromagnetic", "kind_of_order_is_decided_in_this_method": false}, "notes_on_the_results": {"notes": ["The rest of the states lies in shells that aren't named, such as most elements' outer s, or in no orbital, as between the atoms. At the conduction-band bottom it is so large that the named shells are a poor description. Most metals' empty p shells aren't projected on, so their neighbours' counts and shares take in part of that weight.", "The remaining notes are on the crystal's structure and ground state.", "The magnetic order is undecided, since the lowest states are too close to rank with confidence.", "The gap depends on the order: in r²SCAN+U and on the same k-points, another state, with a net moment of 4.0 μB per formula unit, has a gap that is 0.12 eV narrower.", "The electrons with a U may settle in several states, and this is the lowest that a search found in this cell."]}, "run_times": {"this_property": ["Our DFT code, r²SCAN+U single point with density of states (36 atoms, 54 k-points, 432-point k-mesh for the density of states, spin-polarised): 5.0 min on 16 vCPUs (Intel Xeon)."]}}